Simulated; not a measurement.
{"film": "amorphous InGaZnO₄", "defect": "one added H", "method": "Plane-wave PAW DFT in VASP 6.6.1, with the potentials In_d, Ga_d_GW, Zn, O and H, at 450 eV, in a periodic amorphous cell of about 72 metal atoms, made self-consistent at the one k-point (¼, ¼, ¼). Each run begins with a rough one in PBEsol, which in a charged cell gives a BRMIX warning, as it starts from neutral atoms. Every run is a single point at a structure that r²SCAN relaxed in our DFT code, in a cell that a learned potential had quenched. A defect's structure is a minimum from a search about one site. It needn't be the lowest there, nor its charge the stable one. The cell has one defect for about 100 O, and a uniform background cancels any charge. Its O are matched to the perfect film's by the least movement, which also names any vacant site, and a distance from the defect is from the nearest of that site and its H. r²SCAN and LAK are meta-GGAs, and HSE06 is a screened hybrid. A shift is a core electron's binding energy, as XPS sees it, less its element's mean in the perfect cell. An initial-state shift has no hole, and is that of the depth of r²SCAN's 1s level, for the metals too. A shift with the hole comes from the cost in total energy of taking an electron from one atom's O 1s, In 3d, Ga 2p or Zn 2p shell and out of the cell, while the valence electrons relax, without spin, and the atoms and the other core electrons are held. That cost less the 1s level's depth is set against its mean over eight O, or two atoms of that metal, drawn at random from the perfect cell, and the difference is added to the initial-state shift. A defect's cell is aligned with the perfect one on the levels of the half of the atoms that lie furthest from the defect. The atoms described are any hydroxyl's O, the nearest metal to any H on metal and, where electrons are trapped, the nearby metal or pair of metals whose spheres gain most s electrons in r²SCAN. Beside an H, those must also match the metals that hold the electrons in our DFT code. If that leaves no O or no metal, the most changed one is added, which is that within 4 Å whose 1s level the defect moves most, up or down. In, Ga and Zn count as bonded to O within 2.65, 2.35 and 2.5 Å, and to H within 2.45, 2.2 and 2.25, and H to O within 1.3.", "film's_making": "The film is modelled by 8 cubic, periodic and stoichiometric cells of 168 atoms, with no surface and no hydrogen of their own. A learned potential cooled each from a melt, at 10 K/ps from 1,900 to 700 K, at no pressure. r²SCAN relaxed the cells to zero pressure, though a cube keeps a shear stress of about 1 GPa, and aged them: it put a vacancy (neutral, and +2) or a proton at each O, or a hydride beside each metal atom, relaxed, undid that and relaxed again, and kept any form that was over 0.04 eV lower with no O–O or metal–metal bond. A wider search can still find lower ones. A sputtered or ALD film isn't made so, and its structure may differ.", "known_errors": "An initial-state shift can have the wrong sign beside a defect: in our first 450 or so defects, r²SCAN's hole added 0.4 to 1.0 eV at a hydroxyl, and took 0.3 to 1.0 eV from a metal with trapped electrons, 0.2 ± 0.1 from a hydride's metal and 0.1 ± 0.2 from an O beside a vacancy. Beside a charged defect that was alone, with no free carriers, the shifts would be roughly 0.2 eV higher for each positive charge and lower for each negative one, which can be 100% of them, and that isn't added. The few drawn atoms leave the zero of the shifts with a hole unsure by about 0.04 eV, or 8% of a shift of 0.5 eV. In five defects' cells, a cutoff of 600 eV or four k-points moved r²SCAN's shifts by at most 0.01 eV, or 2% of their mean size. Between gases, such shifts were within about 5% of those of PySCF with all electrons, though each metal had only two or three gases. No larger cell was tried, and no second code has repeated a film.", "lab_check": "Against hydroxyls' measured O 1s shifts in eight crystalline hydroxides and oxyhydroxides, r²SCAN's were 14% (0.16 eV) off on average, mostly too small, which passes our bar of 25%. LAK's and HSE06's were 12% off. In amorphous InGaZnO₄, ZnGa₂O₄ and ZnAl₂O₄, seven separations of O 1s from a metal's line, less the same in that metal's own oxide, were 92% (0.23 eV) off in r²SCAN, which misses that bar, though the sources themselves scatter by 0.1 to 0.3 eV. The shifts of metal–metal bonds in GaSe and InSe had the right sign and were 33% too small, but are too few for a test. No shift at a vacancy or a hydride was checked.", "series": "XPS shifts: added H atoms in amorphous InGaZnO₄", "cell": {"name": "cell 3, site 119", "atoms_with_no_defect": "In24 Ga24 Zn24 O96", "side_Å": 12.92, "film's_density_g/cm³": 5.84}, "charge": "−1", "hydrogen_is": "H on metal", "atoms_within_4_Å_of_the_defect_or_described_below,_by_their_numbers_in_this_cell,_xyz_in_Å": "H 168: 0.00 0.00 0.00; Zn 49: -0.44 1.29 0.88; Zn 71: 1.54 -0.84 0.03; O 119: 0.50 -1.56 -1.67; Ga 26: -1.28 -1.87 -1.20; O 150: -0.15 0.25 2.58; O 123: -2.36 -0.37 -1.09; Zn 56: -1.03 -1.39 2.10; O 149: 0.77 2.68 0.22; O 156: 1.04 -2.19 1.39; O 98: 2.64 0.37 -1.25; O 143: -0.29 1.51 -2.57; O 115: 2.61 0.53 1.49; O 162: -1.53 -2.63 0.52; O 116: -2.22 2.05 1.04; In 18: 1.39 0.04 -2.93; Ga 41: -1.95 0.59 -2.66; Ga 28: 1.58 0.44 3.09; In 19: 2.80 2.10 0.07; O 136: -2.97 -0.75 2.29; In 6: 0.15 3.60 -1.53", "about_this_form": ["This form came from a search for H on metal, which usually isn't the lowest at this charge: in r²SCAN a hydroxyl beside a metal–metal bond is often lower."], "atoms": [{"line": "O 1s of atom 150", "is": "the most changed O within 4 Å", "neighbours_(and_how_many_O_each_metal_has)": "Ga at 1.81 Å (4 O), Zn at 1.93 Å (5 O), Zn at 2.01 Å (3 O)", "from_the_defect_Å": 2.6, "in_the_perfect_film": "Ga at 1.83 Å (4 O), Zn at 1.89 Å (3 O), Zn at 1.92 Å (5 O)", "moved_from_there_Å": 0.35, "initial-state_shift_in_r²SCAN_eV": -0.78, "of_which_the_change_from_the_perfect_film_eV": -0.5, "shift_with_the_hole_eV": {"r²SCAN": -0.75, "LAK": -0.78, "HSE06": -0.81}}, {"line": "Zn 2p of atom 49", "is": "the nearest metal to an H on metal", "neighbours": "O at 1.94, 1.96 and 2.01 Å; H at 1.62 Å; nearest metal Zn at 2.99 Å", "from_the_defect_Å": 1.62, "in_the_perfect_film": "O at 1.88, 1.89 and 1.89 Å; nearest metal Ga at 3.07 Å", "moved_from_there_Å": 0.45, "initial-state_shift_in_r²SCAN_eV": -0.14, "of_which_the_change_from_the_perfect_film_eV": -0.35, "shift_with_the_hole_eV": {"r²SCAN": -0.49, "LAK": -0.52, "HSE06": -0.54}}], "other_atoms_within_4_Å": {"columns": "the atom (and its neighbours), its distance from the defect in Å, its initial-state shift in r²SCAN, and the change in that from the perfect film, in eV", "rows": ["Zn 71 (4 O and 1 H, was 5 O) 1.75 0.04 -0.05", "O 119 (InGaZn2) 2.34 -0.04 -0.20", "Ga 26 (4 O) 2.56 -0.15 -0.05", "O 123 (InGa2) 2.63 0.32 -0.15", "Zn 56 (5 O) 2.72 -0.21 -0.08", "O 149 (In2Zn) 2.80 -0.41 -0.16", "O 156 (In2Zn2) 2.80 -0.32 0.02", "O 98 (In2GaZn) 2.95 -0.06 -0.03", "O 143 (In3Ga) 2.99 0.16 0.04", "O 115 (InGaZn2) 3.05 0.03 0.01", "O 162 (InGaZn2) 3.09 0.58 -0.09", "O 116 (InGaZn) 3.19 -0.22 -0.15", "In 18 (6 O) 3.25 -0.08 -0.02", "Ga 41 (4 O) 3.35 0.03 0.01", "Ga 28 (4 O) 3.50 0.15 -0.15", "In 19 (6 O) 3.50 0.03 0.03", "O 136 (In3Zn) 3.82 0.04 -0.08", "In 6 (5 O) 3.92 -0.20 0.04"]}, "initial-state_shifts_in_r²SCAN_of_the_cell's_96_O": {"mean_change_from_the_perfect_film_of_the_11_within_4_Å_eV": -0.12, "greatest_eV": {"here": 0.94, "at_the_same_sites_in_the_perfect_film": 1.0}, "number_over_+0.8_eV": {"here": 2, "at_the_same_sites_in_the_perfect_film": 2}}, "rough_addition_to_the_shifts_beside_the_defect_if_it_were_alone,_with_no_background_or_free_carriers,_as_a_point_charge_in_the_film's_calculated_static_permittivity_eV": -0.2, "mean_seconds_for_one_hole_on_16_vCPUs,_with_the_last_two_starting_from_r²SCAN's_orbitals": {"the start in PBEsol": 273, "r²SCAN": 432, "LAK": 485, "HSE06": 2992}, "run_times": ["r²SCAN ground state, with core levels and field gradients, in VASP, 2 runs (168 to 169 atoms): 440 to 493 s each on 16 vCPUs (AMD EPYC, Intel Xeon).", "single points with a core hole in r²SCAN, then LAK, then HSE06, in VASP, 2 runs (169 atoms): 3,672 to 4,697 s each on 16 vCPUs (AMD EPYC).", "LAK ground state, with core levels and field gradients, in VASP (169 atoms): 775 s on 16 vCPUs (AMD EPYC).", "HSE06 ground state, with core levels and field gradients, in VASP (169 atoms): 4,058 s on 16 vCPUs (AMD EPYC)."]}